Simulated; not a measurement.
{"formula": "Ce3AlVS7", "space_group": "P6_3", "property": "surface energy and band edges", "of": {"face": "(1 0 -1 1)", "terminations": ["S, with Al at 0.45 Å beneath it as cut", "Ce, with S at 0.20 Å and 2 S at 0.40 Å beneath it as cut"]}, "method": {"name": "r²SCAN on a slab", "program": "dft"}, "notes": ["The cut isn't flat, but goes round some atoms.", "The slab's two sides differ, so its energy and stress are their means, and any pair of numbers is in the order of the terminations.", "The slab is bare and stoichiometric. A learned potential (PET-OMat) chose its cut and starting positions, from which r²SCAN relaxed it, with its middle held.", "The remaining notes are on the crystal's structure and ground state.", "r²SCAN leaves the 4f electron of trivalent Ce at the Fermi level, which can make an insulator a metal. A partly filled 4f shell has several states in r²SCAN, and a calculation can end in one that is up to 0.1 eV per atom above the lowest.", "r²SCAN can choose the wrong magnetic order, or give one to a crystal that really has none."], "caution": "Some of these results are doubtful; see the notes after them.", "values": {"mean_surface_energy_J_per_m2": null, "ionisation_energy_eV": null, "electron_affinity_eV": null}, "structure": {"cell": {"a": 10.044, "c": 6.147}, "sites": [["Ce", "6c", 0.1476, 0.3757, 0], ["Al", "2b", "1/3", "2/3", 0.4222], ["V", "2a", 0, 0, 0.3179], ["S", "2b", "1/3", "2/3", 0.7843], ["S", "6c", 0.0928, 0.2293, 0.5703], ["S", "6c", 0.0981, 0.5768, 0.2774]], "relaxed_in": "r²SCAN", "starting_structure": "a calculated one from the Materials Project", "slab": {"atoms": 72, "thickness_A": 15.1, "surface_cell": {"a": 10.04, "b": 11.78, "gamma": 64.8}}}, "ground_state": {"method": "r²SCAN", "program": "dft", "energy_above_hull_meV_per_atom": 0, "magnetic_order": "antiferromagnetic", "kind_of_order_is_decided_in_this_method": false}, "notes_on_the_results": {"notes": ["Those differ slightly, which adds to the error of any difference between the runs, and can by itself fail a check.", "The slab, or the cell that it's set against, may not have kept the crystal's state of spins and orbitals, since the slab has under a quarter of that cell's gap. So its figures are unreliable, and none is given as a value.", "The cut breaks 8.4 Ce–S (2.87 to 3.06 Å), 2.8 V–S (2.52 to 2.54 Å) and 1.9 Al–S (2.23 to 2.25 Å) bonds per nm², besides 3.7 Ce–S (3.73 Å), 0.9 Ce–V (3.48 Å) and 0.9 V–V (3.07 Å) contacts, for the two new faces together.", "The remaining notes are on the crystal's structure and ground state.", "The magnetic order is undecided, since the lowest states are too close to rank with confidence.", "Beside the open 4f shell of trivalent Ce, the gap in r²SCAN usually opens at the 4f levels, and one of this size was typically a third of HSE06's in our tests."], "on_the_method": {"known_error": "None applies, since it gives no value."}}, "run_times": {"this_property": ["The learned potential PET-OMat, first guess at the structure, which DFT may not use (24 atoms): 11 s on 4 vCPUs (AMD EPYC).", "The learned potential PET-OMat, screening and relaxations of candidate slabs, 4 runs: from 1.9 min (at most 96 atoms, 1 face) to 7.3 min (at most 96 atoms, 12 faces) on 16 vCPUs (AMD EPYC), summing to 15 min.", "r²SCAN relaxation in a fixed cell, 4 runs (spin-polarised, cell with vacuum): from 7.6 min (48 atoms, 12 k-points, 8 steps) to 27 min (72 atoms, 6 k-points, 22 steps) on 16 vCPUs (AMD EPYC), summing to 75 min.", "r²SCAN relaxation in a fixed cell (96 atoms, 16 k-points, spin-polarised, cell with vacuum, 7 steps): 31 min on 32 vCPUs (AMD EPYC).", "r²SCAN single point, 9 runs (spin-polarised): from 98 s (48 atoms, 6 k-points, cell with vacuum) to 26 min (96 atoms, 9 k-points, cell with vacuum) on 16 vCPUs (AMD EPYC), summing to 91 min.", "r²SCAN single point, 2 runs (96 atoms, 30 k-points, spin-polarised, cell with vacuum): 29 to 30 min each on 32 vCPUs (AMD EPYC).", "r²SCAN single point with band energies (72 atoms, 15 k-points, bands at 17 k-points, spin-polarised, cell with vacuum): 12 min on 16 vCPUs (AMD EPYC).", "HSE06 single point with band energies (24 atoms, 16 k-points, bands at 2 k-points, spin-polarised): 31 min on 16 vCPUs (AMD EPYC).", "r²SCAN single point with band energies (24 atoms, 16 k-points, bands at 1 k-point, spin-polarised): 13 min on 4 vCPUs (AMD EPYC).", "r²SCAN single point with band energies (24 atoms, 36 k-points, bands at 1 k-point, spin-polarised): 9.5 min on 16 vCPUs (AMD EPYC).", "HSE06 single point, with its SCF unconverged, 2 runs (48 atoms, 6 k-points, spin-polarised, cell with vacuum): 26 to 30 min each on 16 vCPUs (AMD EPYC).", "r²SCAN single point, with its SCF unconverged (72 atoms, 9 k-points, spin-polarised, cell with vacuum): 26 min on 16 vCPUs (AMD EPYC).", "r²SCAN single point, unfinished, 2 runs (spin-polarised, cell with vacuum): 5.0 h (72 atoms, 9 k-points) and 5.0 h (96 atoms, 30 k-points) on 32 vCPUs (AMD EPYC).", "Together these used 453 vCPU-hours.", "These runs were for 4 cuts of its faces together."]}}